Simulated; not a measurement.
{"formula": "Ba2SrTeO6", "space_group": "R-3", "property": "point defect", "of": {"defect": "O vacancy"}, "method": {"name": "HSE06 supercell at one k-point, with the atoms held where r²SCAN left them after a search in PBEsol, and corrected for its size", "program": "VASP 6.6.1, with our DFT code for the band gap and the permittivities, and pydefect 0.10.1 for the correction", "known_error": "Seven anion vacancies' levels were 0.5 eV from measured ones on average."}, "notes": ["Charges from +2 to 0 were calculated, in a supercell of 60 atoms whose images lie 10.4 Å apart. There, at one mean-value k-point, away from Γ, VASP relaxed six defect structures with PBEsol, and then, with r²SCAN, the best at each charge that the defect held. A relaxation stops, often at its first step in the second functional, once it is predicted to gain under 4 meV more in the first or 8 meV in the second, and that gain is counted. One that runs out of steps may have up to 50 meV left. The size correction (after Kumagai and Oba) uses a static permittivity of 15.0 to 19.5 by axis.", "VASP then ran HSE06 on three of the defect's structures and on the perfect cell, with the atoms held. Those are the states that were stable in r²SCAN or might become so, and the hybrid hasn't tested any other charge. The valence-band top is the perfect cell's highest level, moved by r²SCAN's step from its k-point to the true top, and the gap of 5.3 eV is HSE06's by our DFT code. These values leave out spin–orbit coupling, which hardly changes the ground state's gap.", "The remaining notes are on the crystal's structure and ground state.", "The gap in r²SCAN is typically 20 to 30% too narrow, by our tests."], "caution": "Some of these results are doubtful; see the notes after them.", "values": {"host_band_gap_eV": 5.28, "stable_charges": [2, 0], "further_charges_may_be_stable": true, "transition_levels": [{"charges": "+2/0", "above_valence_band_eV": 2.57, "below_conduction_band_eV": 2.71}]}, "structure": {"cell": {"a": 6.113, "c": 14.745}, "sites": [["Ba", "6c", 0, 0, 0.2516], ["Sr", "3a", 0, 0, 0], ["Te", "3b", 0, 0, 0.5], ["O", "18f", 0.0399, 0.4721, 0.2422]], "relaxed_in": "r²SCAN", "starting_structure": "a calculated one from the Materials Project"}, "ground_state": {"method": "r²SCAN", "program": "our DFT code", "energy_above_hull_meV_per_atom": 0, "magnetic_order": "none"}, "notes_on_the_results": {"notes": ["As the Fermi level rises through the gap, the defect's charge goes from +2 to 0. (+2/0) lies 2.57 eV above the valence-band top and 2.71 eV below the conduction-band bottom. It takes more than one electron at once, but there the charge +1 lies 0.08 eV higher, so near that a negative U isn't shown. No negative state was found to be stable in the gap.", "Counting from the valence-band top, the study from r²SCAN's energies, in the same gap, has (+2/0) at 2.54 eV.", "At a charge of +2, its nearest Te (at first 1.93 Å away) moves about 0.05 Å outwards. At a charge of 0, its nearest Te (at first 1.93 Å away) moves about 0.2 Å inwards.", "At a charge of 0, HSE06 leaves a force of 0.9 eV/Å, net of any in the perfect cell, on an atom, so that state might gain up to some tenths of an eV by relaxing.", "No run was made at a negative charge, since the search stops where PBEsol shows no level of the defect's own for more electrons, so such a state isn't ruled out.", "HSE06 often makes so wide a gap too narrow, by a few tenths of an eV or, in the widest, by over 2 eV, so levels may lie further from one edge or both than is given, and one just inside the true gap may be missed."]}, "run_times": {"this_property": ["Our DFT code, r²SCAN single point (10 atoms, 4×4×4 k-mesh): 6 s on 4 vCPUs (AMD EPYC).", "Our DFT code, HSE06 single point with band energies (10 atoms, 3×3×3 k-mesh, bands at 4 k-points): 30 s on 16 vCPUs (AMD EPYC).", "Our DFT code, r²SCAN single point with band energies (10 atoms, 5×5×5 k-mesh, bands at 4 k-points): 7 s on 4 vCPUs (AMD EPYC).", "Our DFT code, r²SCAN DFPT Γ-point phonons, permittivity and Born charges with their ground state (10 atoms, 4×4×4 k-mesh, further k-points of its own for the field's response): 24 s on 16 vCPUs (AMD EPYC).", "pydefect, finite-size charge corrections, 8 runs: 2 to 3 s each on 4 vCPUs (AMD EPYC), summing to 22 s.", "Its runs, timed or not, include those on the perfect crystal, and the semilocal search for the defect's structures."]}}